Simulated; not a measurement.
{"formula": "Co2Ti3P6TeO24", "space_group": "R3", "property": "band gap and magnetic moments under pressure", "method": {"name": "r²SCAN+U (U = 2.3 eV on Co and 1.4 eV on Ti), from cells of slightly less and more volume with the shape and atoms relaxed, at 0 K", "program": "dft", "known_error": "In our tests of r²SCAN on nine mostly stiff crystals without moments, the gap's dE/d ln V was on average 1.0 eV from the measured one and its dE/dP 7 meV per GPa, though a soft crystal's error per GPa can be many times that, and those tests say nothing of a magnet's slopes."}, "notes": ["The slopes leave out spin–orbit coupling, which can change them.", "The remaining notes are on the crystal's structure and ground state.", "In our tests on oxides, the gap in r²SCAN with a U missed measured ones by 0.5 eV on average, and was about as often too wide as too narrow.", "r²SCAN+U can choose the wrong magnetic order, or give one to a crystal that really has none."], "caution": "Some of these results are doubtful; see the notes after them.", "structure": {"cell": {"a": 8.736, "c": 20.266}, "sites": [["Co", "3a", 0, 0, -0.004], ["Co", "3a", 0, 0, 0.4961], ["Ti", "3a", 0, 0, 0.1301], ["Ti", "3a", 0, 0, 0.3445], ["Ti", "3a", 0, 0, 0.6374], ["P", "9b", -0.0004, 0.704, 0.2381], ["P", "9b", 0.0292, 0.3546, 0.4102], ["Te", "3a", 0, 0, 0.8413], ["O", "9b", -0.0034, 0.1636, 0.4108], ["O", "9b", 0.0006, 0.8105, 0.2982], ["O", "9b", 0.0221, 0.8391, 0.9139], ["O", "9b", 0.098, 0.4204, 0.4797], ["O", "9b", 0.131, 0.6678, 0.8421], ["O", "9b", 0.1563, 0.4665, 0.3565], ["O", "9b", 0.1624, 0.4822, 0.7309], ["O", "9b", 0.1592, 0.6752, 0.2368]], "relaxed_in": "r²SCAN+U (U = 2.3 eV on Co and 1.4 eV on Ti)", "starting_structure": "a calculated one from the Alexandria database"}, "values": {"gap_slope_with_pressure_meV_per_GPa": -6.8, "gap_slope_with_log_volume_eV": 0.66, "least_direct_gap_slope_with_log_volume_eV": 0.72, "log_moment_slope_with_log_volume": 0.08, "hydrostatic_bulk_modulus_GPa": 97.0}, "ground_state": {"method": "r²SCAN+U", "program": "dft", "energy_above_hull_meV_per_atom": 92, "band_gap_eV": 0.9, "band_gap_with_spin_orbit_eV": 0.9, "magnetic_order": "ferrimagnetic", "kind_of_order_is_decided_in_this_method": false}, "notes_on_the_results": {"notes": ["With 2% less and more volume (steps of 0.02 in ln V), and the shape and atoms relaxed, in the same magnetic order, the pressure changes by +2.06 and −1.82 GPa, which is a bulk modulus of 97.0 GPa. Each 1% of volume changes a by 0.21% and c by 0.58%.", "The r²SCAN+U gap changes by −12 meV when squeezed and by +15 meV when stretched, so dE/d ln V is 0.66 eV and dE/dP is −6.8 meV per GPa.", "The least direct gap changes by −12 meV when squeezed and by +17 meV when stretched, so its dE/d ln V is 0.72 eV and its dE/dP is −7.4 meV per GPa.", "The integral of the spin density's size, which is 0.21 μB per atom, changes by −0.19% when squeezed and by +0.13% when stretched, so d ln m/d ln V is 0.08. The net moment doesn't change.", "A slope of under 1 eV in the volume is within the method's error, so even its sign is unsure.", "The remaining notes are on the crystal's structure and ground state.", "The magnetic order is undecided, since the lowest states are too close to rank with confidence."]}, "run_times": {"this_property": ["r²SCAN+U relaxation in a fixed cell, 7 runs (36 atoms, 98 k-points, spin-polarised): from 89 s (4 steps) to 3.5 min (8 steps) on 16 vCPUs (AMD EPYC), summing to 19 min.", "r²SCAN+U single point with band energies, 3 runs (36 atoms, 98 k-points, spin-polarised): from 62 s (bands at 31 k-points) to 65 s (bands at 32 k-points) on 16 vCPUs (AMD EPYC), summing to 3.2 min.", "Together these used 5.9 vCPU-hours."]}}